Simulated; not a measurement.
{"formula": "AgMn3(BO3)4", "space_group": "R32", "property": "electric field gradients and quadrupole couplings", "method": {"name": "r²SCAN+U (U = 1.7 eV on Mn)", "program": "dft", "known_error": "In our tests on 74 crystals, none a known magnet or with a U, 83 quadrupole couplings lay typically 10% from the measured ones, but small ones can be far off, and in four salts with nearly degenerate d orbitals Fe's Mössbauer splittings were mostly 1.6 to 3 times too large."}, "notes": ["The gradients are for atoms at rest. Vzz is the tensor's principal value of largest size. A coupling is the size of eQVzz/h, for the isotope's tabulated quadrupole moment Q (Stone, IAEA, INDC(NDS)-0833, 2021). A site's number counts its element's sites in the structure's order.", "The gradients are those of the magnetic state, whose order, uneven filling of the orbitals or slight distortion can give a site a gradient or an asymmetry that the structure's symmetry forbids. Where it makes a site's atoms differ, the largest is given. An NQR line leaves out the hyperfine field of that order, which would split it.", "The remaining notes are on the crystal's structure and ground state.", "r²SCAN+U can choose the wrong magnetic order, or give one to a crystal that really has none."], "caution": "Some of these results are doubtful; see the notes after them.", "values": {"sites": {"Ag": {"Vzz_1e21_V_per_m2": -2.36, "asymmetry": 0.0}, "Mn": {"Vzz_1e21_V_per_m2": -1.31, "asymmetry": 0.87, "isotope": "55Mn", "quadrupole_coupling_size_MHz": 10.4, "highest_NQR_line_MHz": 2.81}, "B1": {"Vzz_1e21_V_per_m2": 2.85, "asymmetry": 0.0, "Vzz_axis": "along c", "isotope": "11B", "quadrupole_coupling_size_MHz": 2.8, "highest_NQR_line_MHz": 1.4}, "B2": {"Vzz_1e21_V_per_m2": 2.62, "asymmetry": 0.13, "Vzz_axis": "at 87° to its shortest bond (to O)", "isotope": "11B", "quadrupole_coupling_size_MHz": 2.57, "highest_NQR_line_MHz": 1.29}, "O1": {"Vzz_1e21_V_per_m2": -8.92, "asymmetry": 0.25, "isotope": "17O", "quadrupole_coupling_size_MHz": 5.52, "highest_NQR_line_MHz": 1.64}, "O2": {"Vzz_1e21_V_per_m2": -9.15, "asymmetry": 0.02, "isotope": "17O", "quadrupole_coupling_size_MHz": 5.67, "highest_NQR_line_MHz": 1.7}, "O3": {"Vzz_1e21_V_per_m2": 8.16, "asymmetry": 0.86, "isotope": "17O", "quadrupole_coupling_size_MHz": 5.05, "highest_NQR_line_MHz": 1.37}}}, "structure": {"cell": {"a": 9.43, "c": 7.482}, "sites": [["Ag", "3a", 0, 0, 0], ["Mn", "9d", 0.5501, 0, 0], ["B", "3b", 0, 0, 0.5], ["B", "9e", 0.4447, 0, 0.5], ["O", "9e", 0.5924, 0, 0.5], ["O", "9e", 0.8541, 0, 0.5], ["O", "18f", 0.0281, 0.2162, 0.1979]], "relaxed_in": "r²SCAN+U (U = 1.7 eV on Mn)", "starting_structure": "a calculated one from the Alexandria database"}, "ground_state": {"method": "r²SCAN+U", "program": "dft", "energy_above_hull_meV_per_atom": 54, "magnetic_order": "ferromagnetic"}, "notes_on_the_results": {"notes": ["By Löwdin's projections, B1's p orbital along the axis of Vzz holds 0.48 electrons, and the two across it 0.63 each on average; B2's p orbital along the axis of Vzz holds 0.52 electrons, and the two across it 0.63 each on average. These counts move charge from anions to cations, so they compare only between sites with like neighbours, and to about 0.03 electron. In our tests an imbalance of under 0.2 electron followed the gradient poorly.", "At Ag, Mn, O1, O2 and O3, a coarser mesh of k-points may change the gradient by up to a quarter, or by 0.04 × 10²¹ V/m² where it is small.", "Where the asymmetry is near 1, Vzz's sign and axis say little.", "The remaining notes are on the crystal's structure and ground state.", "The gap depends on the magnetic order: on the k-points of the final runs in r²SCAN+U, an order with opposed spins at +16.0 meV per Mn has a gap of about 0.8 eV, where the given order has none.", "The electrons with a U may settle in several states, and this is the lowest that a search found in this cell.", "The crystal comes out as a metal with its U, which suits insulators: a U favours moments, and an order of charges or orbitals that would open a gap can be missed."]}, "run_times": {"this_property": ["r²SCAN+U single point with electric field gradients, 2 runs (20 atoms, spin-polarised): 61 s (540 k-points) and 93 s (11×11×11 k-mesh) on 16 vCPUs (AMD EPYC).", "r²SCAN+U single point (20 atoms, 540 k-points, spin-polarised): 61 s on 16 vCPUs (AMD EPYC).", "Together these used 57 vCPU-minutes."]}}